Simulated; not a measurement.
{"material": "amorphous Hf₈₃Lu₁₇ oxide", "nominal_atomic_percent": {"Hf": 28.47, "Lu": 5.83, "O": 65.69}, "how_its_cells_were_made": "The learned potential PET-MAD-S 1.6 cooled 6 melts of about 102 atoms (starting temperature 4100 to 4500 K) at 91 to 99 K/ps, with its pressure corrected to DFT's, to 45% of their starting temperature, and then to 300 K in a few ps. VASP, in r²SCAN+rVV10 without spin, then relaxed each glass's atoms and volume at 0 K. Springs kept the hot anions from pairing. So fast a quench leaves more disorder than a real glass has, and the composition may really crystallise or unmix.", "cell": "Number 1 of 6. One cell's values scatter about the glass's.", "atoms_in_the_cell": {"Hf": 28, "Lu": 6, "O": 65}, "structure": {"method": "A learned potential's quench, last relaxed in r²SCAN+rVV10 by our DFT code.", "cubic_cell_side_angstrom": 10.67, "positions_angstrom": {"Hf": [[1.0, 2.67, 4.92], [8.12, 4.89, 10.53], [6.07, 3.15, 1.79], [8.79, 8.71, 10.38], [0.45, 6.42, 10.06], [10.04, 10.17, 2.92], [10.25, 10.4, 6.27], [2.76, 1.87, 7.7], [7.43, 8.95, 4.89], [4.22, 5.26, 10.57], [4.43, 0.17, 5.33], [2.5, 1.38, 2.47], [7.41, 10.19, 7.97], [1.35, 5.43, 7.23], [6.85, 5.65, 4.67], [8.47, 1.66, 10.55], [2.61, 8.83, 7.92], [4.54, 6.85, 2.71], [8.26, 7.41, 2.29], [10.0, 5.64, 4.53], [1.57, 4.72, 2.06], [4.62, 6.59, 6.71], [6.09, 3.88, 8.12], [2.64, 8.89, 1.04], [1.09, 3.14, 10.07], [7.39, 1.61, 5.36], [1.69, 7.86, 4.6], [9.22, 2.56, 2.94]], "Lu": [[4.17, 3.89, 4.86], [8.63, 6.88, 7.58], [4.59, 1.25, 10.27], [5.38, 8.65, 9.96], [6.24, 10.46, 2.15], [9.47, 3.1, 7.34]], "O": [[7.37, 8.34, 8.86], [4.86, 3.38, 0.06], [7.25, 1.82, 3.24], [4.44, 1.8, 2.05], [0.51, 9.45, 4.52], [10.01, 7.83, 9.11], [7.04, 8.61, 0.83], [6.38, 5.16, 0.83], [6.55, 7.35, 5.96], [0.46, 6.83, 5.92], [5.55, 9.7, 4.06], [7.41, 5.49, 8.74], [5.95, 4.18, 3.53], [9.04, 7.61, 4.21], [6.48, 7.23, 3.25], [8.22, 3.32, 1.28], [0.55, 1.53, 6.57], [0.31, 1.39, 3.49], [10.19, 5.24, 8.41], [8.68, 8.98, 6.65], [7.51, 3.1, 9.45], [1.51, 10.36, 1.79], [4.61, 6.16, 4.56], [6.59, 1.34, 0.66], [5.82, 10.61, 9.07], [3.61, 5.19, 2.07], [8.85, 0.06, 4.68], [1.66, 3.6, 8.17], [1.45, 2.75, 1.34], [4.69, 5.41, 8.64], [7.34, 2.97, 6.82], [1.85, 6.88, 8.54], [8.41, 5.44, 3.19], [10.03, 2.4, 9.44], [8.65, 10.56, 9.64], [5.73, 4.81, 6.3], [2.89, 0.51, 4.19], [2.44, 1.6, 9.73], [8.9, 6.66, 0.44], [2.23, 4.89, 10.55], [4.58, 8.05, 8.06], [9.35, 0.96, 1.6], [8.5, 5.45, 5.91], [4.35, 7.23, 0.62], [4.49, 9.98, 0.99], [0.83, 9.47, 7.41], [6.5, 10.48, 6.17], [3.12, 8.05, 5.97], [2.44, 3.34, 3.53], [2.95, 9.32, 9.79], [10.54, 4.7, 0.45], [3.39, 10.66, 7.11], [2.79, 2.62, 5.89], [3.09, 8.15, 3.02], [8.73, 0.92, 7.17], [9.81, 8.76, 1.49], [1.44, 7.31, 0.82], [1.08, 6.27, 3.44], [7.97, 9.43, 2.95], [5.32, 1.91, 5.17], [9.13, 2.7, 4.96], [10.64, 4.01, 3.3], [0.25, 4.25, 5.9], [3.06, 5.3, 6.3], [4.61, 2.44, 8.2]]}}, "density": {"method": "The volume that VASP's r²SCAN+rVV10 gave after the learned potential's quench.", "known_error": "It was 4% from the measured density (root mean square) in 45 oxide glasses and dense films.", "g_per_cm3": 9.69}, "thermal_conductivity": {"method": "Calculated by the harmonic theory of Allen and Feldman, in r²SCAN+rVV10 without spin, by our plane-wave PAW DFT code. That relaxed the cell's atoms again at its volume, to 0.003 eV/Å, and found its force constants by perturbation theory, at 500 eV and Γ. They were interpolated to 4×4×4 wavevectors, with the long-ranged forces of the Born charges. A mode's diffusivity sums its couplings to the others by the heat flux, and we gave that sum's delta function a Gaussian's standard deviation of 1.1 meV, which is four spacings of the lower half of the modes. The modes have Bose–Einstein statistics, and the structure is frozen at every temperature. Anharmonicity, the long free paths of sound waves, any electrons' heat and a film's interfaces are left out.", "known_error": "It usually reads low, and it failed its check on films. For about 55 bulk oxide glasses at room temperature, it gave a median 0.8 of the measured value, and 0.65 to 1.1 for eight in ten. About a quarter of those were measured as diffusivities, which we multiplied by our own heat capacities. For 19 oxide and nitride films the median was 0.8 too, but that range was 0.5 to 1.6, and it predicted the changes between one laboratory's films no better than assuming none. In–Zn and In–Ga–Zn oxides read 0.45 to 0.75, and no oxide of Hf or Zr could be checked. Other temperatures are nearly unchecked, and the cold values can be much lower still, as Si₃N₄'s was at 100 K.", "at_300_k_w_per_m_k": 0.857, "along_x_y_and_z_at_300_k_w_per_m_k": [0.815, 0.807, 0.949], "by_temperature_w_per_m_k": {"100 K": 0.426, "150 K": 0.583, "200 K": 0.705, "250 K": 0.793, "300 K": 0.857, "400 K": 0.937, "500 K": 0.982, "600 K": 1.01}}, "dielectric_response": {"method": "Perturbation theory in r²SCAN+rVV10 by our DFT code, on a shifted 2×2×2 mesh, with the ions' part from the harmonic modes at Γ. One soft mode can dominate that part in a cell.", "known_error": "These weren't themselves checked against measurements. In 356 oxide cells both constants were a median 2% above those of a method in VASP, whose static constant erred by about 25% against measured oxides. That one was 1.6 to 1.8 times too high for five of nine films with much La or Zr, and only 0.4 to 0.6 of the four highest measured constants, those of Nb₂O₅, SrTa₂O₆, LaLuO₃ and a bismuth borate.", "electronic_dielectric_constant": 4.38, "static_dielectric_constant": 21.0, "mean_born_charges_e": {"Hf": 4.98, "Lu": 3.89, "O": -2.5}}, "run_times": ["r²SCAN+rVV10 relaxation, perturbation theory with a field and Allen–Feldman sums in our DFT code (99 atoms): 893 s on 16 vCPUs (AMD EPYC)."]}